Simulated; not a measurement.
{"formula": "AgCuGa2Se4", "space_group": "I-4", "property": "lattice thermal conductivity", "of": {"temperature_K": 300}, "method": {"name": "the phonons' Boltzmann equation with three-phonon, four-phonon and isotope scattering, and wave-like tunnelling between branches, on forces from r²SCAN", "program": "The DFT code, phono3py 4.13 and FourPhonon 1.3, with our own scripts for the force constants", "known_error": "In our test of r²SCAN near 300 K on 44 crystals that are bonded in three dimensions, it lay typically 13% above single crystals' measured values and 50% above polycrystals', and one in ten was off by a factor of 2."}, "notes": ["Ag and Cu are ordered here on sites with like surroundings, over which a real sample may mix them at random. The conductivity is the ordered model's. Scattering by disorder is left out, so the disordered alloy's may be several times lower, above all where it mixes unlike masses.", "The conductivity is a mean over directions, for the perfect lattice as it is at 0 K, whether or not that survives to this temperature.", "The force constants were fitted to the forces in 178 randomly displaced supercells, with Born charges found by perturbation theory with r²SCAN.", "The strongest bonds set the cubic forces' share, which says little of a loosely held atom.", "The carriers' medians are weighted by the heat that each mode carries, and that of the free path needn't be the product of the other two. These medians follow whichever modes still carry the heat, so more scattering can raise them.", "Branches are counted from the lowest at each wavevector.", "The phonons' mesh has 1,210 wavevectors, and a listed mode's share of the heat is that of all its equivalent wavevectors together. The modes nearest Γ also stand for the longer waves that the mesh misses, so their shares, and those of the lowest frequencies, depend on the mesh. The four-phonon rates are sampled at random, so the lifetime and share of a mode that is scattered mostly that way can be far off.", "Tunnelling between branches is in the conductivity, and is left out of the shares of the heat and of the medians.", "The grains' walls are taken to scatter every phonon. The values by axis within one grain have the bulk crystal's tunnelling.", "Wavevectors q are in the reciprocal axes of the conventional cell.", "The remaining notes are on the crystal's structure and ground state.", "r²SCAN puts Cu's and Ag's filled d levels too high, so such a compound's gap is typically 0.6 to 1.1 eV too narrow, and can close."], "caution": "Some of these results are doubtful; see the notes after them.", "structure": {"cell": {"a": 5.785, "c": 11.144}, "sites": [["Ag", "2a", 0, 0, 0], ["Cu", "2c", 0, 0.5, 0.25], ["Ga", "2b", 0, 0, 0.5], ["Ga", "2d", 0, 0.5, 0.75], ["Se", "8g", 0.2352, 0.2361, 0.3682]], "relaxed_in": "r²SCAN", "starting_structure": "a calculated one from the Materials Project"}, "values": {"conductivity_W_per_m_K": 2.1, "conductivity_by_axis_W_per_m_K": {"a": 2.2, "b": 2.2, "c": 2.0}, "isotopically_pure_conductivity_W_per_m_K": 2.1, "conductivity_in_100_nm_grains_W_per_m_K": 1.2, "conductivity_by_axis_within_one_100_nm_grain_W_per_m_K": {"a": 1.3, "b": 1.3, "c": 1.1}, "frequency_below_which_heat_is_carried_in_100_nm_grains_cm-1": {"50%": 39, "90%": 103}, "percent_of_heat_by_the_lowest_three_branches_in_100_nm_grains": 54, "lattice_thermal_diffusivity_mm2_per_s": 1.3, "isochoric_heat_capacity_MJ_per_m3_K": 1.69, "heat_carriers": {"median_free_path_nm": 68, "median_speed_km_per_s": 1.9, "median_lifetime_ps": 33, "percent_of_heat_capacity_that_carries_half_the_heat": 0.33}, "frequency_below_which_heat_is_carried_cm-1": {"50%": 24, "90%": 82}, "percent_of_heat_by_frequency_cm-1": {"0 to 20": 31, "20 to 40": 41, "40 to 60": 9, "60 to 80": 8, "80 to 100": 5, "100 to 120": 3, "over 120": 3}, "percent_of_heat_by_branch": {"1": 31, "2": 24, "3": 19, "4": 5, "5": 6, "6": 3, "7 to 24": 13}, "modes_that_carry_the_most_heat": [{"branch": 3, "at": "q = (1/11, 0, 0)", "equivalent_wavevectors": 4, "frequency_cm-1": 20, "speed_km_per_s": 3.8, "lifetime_ps": 77, "percent_of_heat": 7.1}, {"branch": 2, "at": "q = (1/11, 0, 0)", "equivalent_wavevectors": 4, "frequency_cm-1": 12, "speed_km_per_s": 2.3, "lifetime_ps": 190, "percent_of_heat": 6.2}, {"branch": 1, "at": "q = (1/11, 0, 1/5)", "equivalent_wavevectors": 8, "frequency_cm-1": 13, "speed_km_per_s": 1.6, "lifetime_ps": 200, "percent_of_heat": 6.1}, {"branch": 3, "at": "q = (0, 0, 1/5)", "equivalent_wavevectors": 2, "frequency_cm-1": 23, "speed_km_per_s": 3.7, "lifetime_ps": 95, "percent_of_heat": 5.0}, {"branch": 1, "at": "q = (1/11, 0, 0)", "equivalent_wavevectors": 4, "frequency_cm-1": 12, "speed_km_per_s": 2.2, "lifetime_ps": 120, "percent_of_heat": 3.8}, {"branch": 1, "at": "q = (1/11, 1/11, 1/5)", "equivalent_wavevectors": 8, "frequency_cm-1": 17, "speed_km_per_s": 1.7, "lifetime_ps": 98, "percent_of_heat": 2.9}, {"branch": 2, "at": "q = (1/11, 0, 1/5)", "equivalent_wavevectors": 8, "frequency_cm-1": 19, "speed_km_per_s": 2.2, "lifetime_ps": 45, "percent_of_heat": 2.6}, {"branch": 3, "at": "q = (1/11, 1/11, 0)", "equivalent_wavevectors": 4, "frequency_cm-1": 31, "speed_km_per_s": 3.8, "lifetime_ps": 30, "percent_of_heat": 2.4}], "heat_capacity_weighted_anharmonic_linewidth_percent_of_frequency": 3.5, "cubic_forces_at_classical_thermal_displacements_percent_of_harmonic": 22, "four_phonon_percent_of_heat_carrying_phonons_scattering": 21, "tunnelling_percent_of_conductivity": 5}, "ground_state": {"method": "r²SCAN", "program": "dft", "energy_above_hull_meV_per_atom": 11, "magnetic_order": "none"}, "notes_on_the_results": {"notes": ["The conductivity would be 27% higher without four-phonon scattering, and unchanged in the relaxation-time approximation.", "Our own correction for the longest sound waves, which phono3py's mesh samples poorly, gives 17% of the conductivity.", "Tunnelling isn't calculated again for the mean values without four-phonon scattering, with one isotope of each element and in grains, but is held at 0.12 W/(m K).", "By the fitted force constants, the lowest optical mode at Γ is 42 cm⁻¹, moving the atoms mostly perpendicular to c, with 42% of its kinetic energy on Ag, 32% on Se and 19% on Cu; and the lowest mode of the waves that double the cell, at q = (1/2, 1/2, 0), is 36 cm⁻¹, moving the atoms mostly perpendicular to c, with 57% of its kinetic energy on Ag and 33% on Se. Under 40 cm⁻¹ the fit can be off by tens of cm⁻¹, and can hide a weak instability.", "A separate calculation of its harmonic spectrum, by frozen waves, found no imaginary mode at its own wavevectors."]}, "run_times": {"this_property": ["Drawing of randomly displaced supercells: 1 s on 4 vCPUs (Intel Xeon).", "r²SCAN single point, 143 runs: from 12 s (24 atoms, 9 k-points) to 3.1 min (40 atoms, 12 k-points) on 4 vCPUs, summing to 1.7 h.", "r²SCAN single point, 39 runs: from 8 s (32 atoms, 12 k-points) to 38 s (40 atoms, 12 k-points) on 16 vCPUs, summing to 10 min.", "r²SCAN DFPT permittivity and Born charges with their ground state (8 atoms, 200 k-points, further k-points of its own for the field's response): 6.6 min on 4 vCPUs (Intel Xeon 6975P-C).", "phono3py and FourPhonon, phonon Boltzmann transport with three-phonon scattering and randomly sampled four-phonon processes, after a fit of force constants to given forces (8 atoms, 1,210 three-phonon q-points): 2.3 min on 16 vCPUs (AMD EPYC).", "Together these used 10 vCPU-hours."]}}